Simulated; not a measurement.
{"formula": "TiIr2Cu", "space_group": "P4/mmm", "property": "plasma frequency and Fermi velocity", "method": {"name": "r²SCAN", "program": "The DFT code and BoltzTraP2 26.3.1", "known_error": "In our tests on 28 metals, its plasma frequencies missed the measured ones by 13% in the median and were mostly too high, most of all in the magnets Fe and FeSn, at 1.7 and 2.6 times the measured."}, "notes": ["BoltzTraP2 interpolated the bands from 330 irreducible k-points. The sums over the Fermi surface are at 300 K, without spin–orbit coupling. The plasma frequency is Drude's, unscreened. All electrons are taken to have one mean free path λ, which isn't calculated. Correlations that make electrons heavier are left out.", "These are the figures of the magnetic order that is given, and can change much with that order."], "caution": "The crystal's structure or ground state is in some doubt; see the notes after the results.", "values": {"plasma_frequency_eV": 4.46, "rms_fermi_velocity_1e5_m_per_s": 3.74, "resistivity_times_mean_free_path_1e-16_ohm_m2": 10.9, "lowest_plasma_frequency_eV": 3.2, "highest_plasma_frequency_eV": 4.97, "resistivity_times_mean_free_path_along_best_axis_1e-16_ohm_m2": 8.79, "resistivity_times_mean_free_path_along_worst_axis_1e-16_ohm_m2": 20.4, "spin_polarisation_of_current_percent": -17}, "structure": {"cell": {"a": 3.913, "c": 3.578}, "sites": [["Ti", "1a", 0, 0, 0], ["Ir", "2e", 0, 0.5, 0.5], ["Cu", "1c", 0.5, 0.5, 0]], "relaxed_in": "r²SCAN", "starting_structure": "a calculated one from the Alexandria database"}, "ground_state": {"method": "r²SCAN", "program": "dft", "energy_above_hull_meV_per_atom": 76, "magnetic_order": "ferromagnetic", "kind_of_order_is_decided_in_this_method": false}, "notes_on_the_results": {"notes": ["The plasma frequency is 4.97 eV in the ab plane and 3.20 along c, with a root mean square of 4.46.", "The resistivity times λ is 8.79 × 10⁻¹⁶ Ω m² in the ab plane and 20.4 along c, with a harmonic mean of 10.9.", "The mean plasma frequency is 2.88 eV for the majority spin and 3.40 eV for the minority spin, which add in squares. In these sums the two spins have 0.23 and 0.52 states per eV and atom, with root-mean-square velocities of 4.35 and 3.43 × 10⁵ m/s. With one relaxation time, the current's spin polarisation is 17%, in favour of the minority spin.", "The remaining notes are on the crystal's structure and ground state.", "The magnetic order is undecided, since the lowest states are too close to rank with confidence. DFT often gives a metal weak moments that the real one lacks, so this one's may not be real."]}, "run_times": {"this_property": ["r²SCAN single point with band energies (4 atoms, 3,744 k-points, bands at 135 k-points, spin-polarised): 32 s on 4 vCPUs (AMD EPYC).", "r²SCAN single point with band energies, 2 runs (4 atoms, 3,744 k-points, spin-polarised): 12 s (bands at 330 k-points) and 14 s (bands at 320 k-points) on 16 vCPUs (AMD EPYC).", "BoltzTraP2, band interpolation and Boltzmann transport, 2 runs (4 atoms): 13 s (14 bands, 135 irreducible k-points) and 14 s (13 bands, 330 irreducible k-points) on 4 vCPUs (AMD EPYC).", "Together these used 11 vCPU-minutes."]}}